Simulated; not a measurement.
{"formula": "Sc2PtGa", "space_group": "P4/mmm", "property": "relaxed structure and formation energy", "method": {"name": "r²SCAN", "program": "our DFT code", "known_error": "On alloys and other crystals with few anions or none in our tests, it missed measured formation enthalpies by 0.05 eV per atom and volumes by 1.5% on average. Its competing phases and elements may have used any of our builds. Put on one zero, their energies agreed within 0.13 meV per atom in nine of ten, but about one magnetic run in fifty ended in another state."}, "notes": ["A learned potential took the relaxation's first steps, and DFT finished it. No distortion of lower symmetry was looked for, except any that an order of spins or orbitals brings, so the crystal may be unstable against one.", "The values with spin–orbit coupling rest on a further run, with no atom moved. All the others leave it out. In our tests on six compounds, our DFT code and VASP differed by 0.01 eV per atom on average in the coupling's effect on the formation energy.", "The hull is built from a list of measured and predicted phases of these elements, in the same method. Most of those were relaxed by a learned potential and then loosely by DFT, which in a few left the potential's cell as it was.", "In our tests the cohesive energies of 22 transition metals missed by 0.4 eV per atom on average, and a compound carries its elements' errors in proportion.", "The states at the Fermi level are averaged over about 0.1 eV.", "The formation energy is relative to hcp Sc (ferromagnetic in r²SCAN, unlike the real metal; the moments lower that metal by about 40 meV per Sc atom), fcc Pt and α-Ga."], "structure": {"cell": {"a": 3.353, "c": 6.468}, "sites": [["Sc", "2g", 0, 0, 0.2426], ["Pt", "1c", 0.5, 0.5, 0], ["Ga", "1d", 0.5, 0.5, 0.5]], "relaxed_in": "r²SCAN", "before_relaxation": {"source": "a calculated one from the Open Quantum Materials Database", "space_group": "P4/mmm", "cell": {"a": 3.358, "c": 6.529}, "sites": [["Sc", "2g", 0, 0, 0.2431], ["Pt", "1c", 0.5, 0.5, 0], ["Ga", "1d", 0.5, 0.5, 0.5]]}}, "values": {"formation_energy_eV_per_atom": -0.992, "energy_above_hull_meV_per_atom": 44, "cohesive_energy_eV_per_atom": 5.14, "band_gap_eV": 0.0, "states_at_fermi_level_per_eV_per_atom": 0.38, "unenhanced_sommerfeld_coefficient_mJ_per_K2_per_mol_of_atoms": 0.9, "density_g_per_cm3": 8.1, "volume_Å3_per_atom": 18.18, "magnetic_order": "none", "formation_energy_with_spin_orbit_eV_per_atom": -0.981, "band_gap_with_spin_orbit_eV": 0.0, "states_at_fermi_level_with_spin_orbit_per_eV_per_atom": 0.38, "dimensions_of_bonding": 3, "is_polar": false, "nearest_neighbours_Å": {"Sc–Pt": 2.84, "Sc–Ga": 2.9}, "neighbours": {"Sc": "4 Pt at 2.84 Å, 4 Ga at 2.90 Å and 6 Sc (1 at 3.14, 1 at 3.33 and 4 at 3.35 Å)", "Pt": "8 Sc at 2.84 Å and 2 Ga at 3.23 Å", "Ga": "8 Sc at 2.90 Å and 2 Pt at 3.23 Å"}, "shortest_distances_of_other_pairs_Å": {"Pt–Pt": 3.35, "Ga–Ga": 3.35}, "lowest_mixture_of_other_formulas": [{"formula": "ScGa", "space_group": "Cmcm", "share_of_atoms": 0.5, "formation_energy_eV_per_atom": -0.683, "structure_is_from": "the Materials Project"}, {"formula": "ScPt", "space_group": "Cmcm", "share_of_atoms": 0.5, "formation_energy_eV_per_atom": -1.32, "structure_is_from": "OQMD"}], "energy_above_that_mixture_meV_per_atom": 9}, "notes_on_the_results": {"notes": ["The crystal lies 44 meV per atom above another structure of this formula, one built by analogy with a form of Sc₂GaSi, in space group P2_1/m. That structure has a formation energy of −1.037 eV per atom and 18.8 Å³ per atom, and is listed with 8 atoms in its primitive cell. On its own mesh of k-points, that structure's gap is zero in r²SCAN.", "The ScPt in the mixture lies 15 meV per atom below a measured form, which is in space group Pm-3m (COD 1523662).", "No lower state came from starting with parallel spins."]}, "run_times": {"relaxation_and_ground_state": ["The learned potential PET-MAD, first guess at the structure, which DFT may not use (4 atoms): 15 s on 4 vCPUs (AMD EPYC).", "Our DFT code, r²SCAN single point, 4 runs (4 atoms): from 7 s (432 k-points, light settings) to 11 s (432 k-points, spin-polarised, light settings) on 4 vCPUs (Intel Xeon), summing to 38 s.", "Our DFT code, r²SCAN relaxation (4 atoms, 512 k-points, 6 steps): 6 s on 4 vCPUs (AMD EPYC).", "Our DFT code, r²SCAN relaxation (4 atoms, 2,744 k-points, 5 steps): 11 s on 16 vCPUs (Intel Xeon).", "Our DFT code, r²SCAN single point with band energies (4 atoms, 576 k-points, bands at 269 k-points): 15 s on 4 vCPUs (Intel Xeon).", "Our DFT code, r²SCAN single point with density of states (4 atoms, 2,000 k-points): 23 s on 4 vCPUs (Intel Xeon).", "Our DFT code, r²SCAN+SOC single point with density of states (4 atoms, 2,000 k-points): 15 s on 16 vCPUs (Intel Xeon).", "Together these used 13 vCPU-minutes."]}}